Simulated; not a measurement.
{"formula": "InMo6S8", "space_group": "R-3", "property": "surface energy and work function", "of": {"face": "(1 0 -1 1)", "terminations": ["S, with MoS at 0.65 Å beneath it as cut", "In, with S at 0.84 Å beneath it as cut"]}, "method": {"name": "r²SCAN on a slab", "program": "dft", "known_error": "In our r²SCAN tests, work functions were 0.2 eV too low on average and up to 0.7 (37 faces of 16 crystals), and five elements' mean surface energies within 21% of measurement; compounds' are untested."}, "notes": ["The surface stress is rough: in our test on one face of a metal, it went from 0.8 to 1.9 N/m with the mesh and the thickness.", "The cut breaks 4.7 Mo–S (2.55 Å), 2.3 In–S (2.53 Å) and 2.3 Mo–Mo (3.26 Å) bonds per nm², besides 7.0 In–S (3.15 Å) contacts, for the two new faces together.", "The slab's two sides differ, so its energy and stress are their means, and any pair of numbers is in the order of the terminations.", "The slab is bare and stoichiometric. A learned potential (PET-OMat) chose its cut and starting positions, from which r²SCAN relaxed it, with its middle held. A reconstruction may have been missed, and no other thickness was tried."], "values": {"mean_surface_energy_J_per_m2": 0.41, "work_function_eV": [5.32, 4.49], "mean_tensile_surface_stress_averaged_over_directions_N_per_m": -0.5, "outer_atoms_move_out_from_slab_middle_A": [{"S": -0.07}, {"In": 0.07}]}, "structure": {"cell": {"a": 9.405, "c": 10.905}, "sites": [["In", "3a", 0, 0, 0], ["Mo", "18f", 0.0159, 0.1726, 0.399], ["S", "6c", 0, 0, 0.2317], ["S", "18f", 0.0117, 0.3848, 0.2558]], "relaxed_in": "r²SCAN", "starting_structure": "a calculated one from the Materials Project", "slab": {"atoms": 30, "thickness_A": 13.1, "surface_cell": {"a": 6.53, "b": 6.53, "gamma": 87.9}}}, "ground_state": {"method": "r²SCAN", "program": "dft", "energy_above_hull_meV_per_atom": 13, "magnetic_order": "none"}, "notes_on_the_results": {"notes": ["Another cut of this face gives 0.41 J/m²."]}, "run_times": {"this_property": ["The learned potential PET-OMat, first guess at the structure, which DFT may not use (15 atoms): 11 s on 4 vCPUs (AMD EPYC).", "The learned potential PET-OMat, screening and relaxations of candidate slabs, 3 runs (at most 112 atoms): from 1.7 min (1 face) to 7.6 min (14 faces) on 16 vCPUs, summing to 11 min.", "r²SCAN relaxation in a fixed cell, 4 runs (cell with vacuum): from 73 s (45 atoms, 24 k-points, 8 steps) to 1.8 min (60 atoms, 16 k-points, 9 steps) on 16 vCPUs (AMD EPYC), summing to 5.8 min.", "r²SCAN single point, 8 runs: from 40 s (15 atoms, 756 k-points) to 1.9 min (30 atoms, 81 k-points, cell with vacuum) on 16 vCPUs (AMD EPYC), summing to 9.3 min.", "Together these used 7.0 vCPU-hours.", "These runs were for 4 cuts of its faces together."]}}